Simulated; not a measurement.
{"formula": "C15H15CuNO5", "space_group": "P2_1", "property": "effective masses", "method": {"name": "r²SCAN+rVV10 without spin–orbit coupling or phonons, as the bare bands' conductivity masses, averaged over each edge's carriers at 300 K", "program": "The DFT code and BoltzTraP2 26.3.1"}, "notes": ["A carrier's mass is the harmonic mean over directions.", "The distance to the next band is the least at one k-point, among the states within 0.1 eV of the edge.", "A density-of-states mass is that of one band with both spins which would hold as many carriers.", "The moments are held in their order, which a real crystal may have lost at 300 K. Another order, even of nearly the same energy, can halve or double a heavy mass.", "Values are capped at 50 mₑ. A heavier mass is only rough, and the interpolation's noise can make it far too light.", "Coordinates of k are in the reciprocal axes of the conventional cell.", "The remaining notes are on the crystal's structure and ground state.", "r²SCAN binds monovalent Cu in oxides too weakly against divalent Cu and the metal, by about 0.1 eV for each Cu atom in our test against measurement. So it makes Cu₂O unstable against CuO and Cu, though the real one is stable.", "Without a U, the gap in r²SCAN+rVV10 of a compound with moments on an open d shell can be several times too narrow.", "r²SCAN+rVV10 can choose the wrong magnetic order, or give one to a crystal that really has none."], "caution": "Some of these results are doubtful; see the notes after them.", "structure": {"cell": {"a": 5.654, "b": 9.324, "c": 12.788, "beta": 91.86}, "sites": [["N", "2a", 0.0667, 0.0024, 0.1987], ["H", "2a", 0.0278, 0.0484, 0.4516], ["H", "2a", -0.0002, 0.4533, 0.0836], ["H", "2a", 0.1069, 0.7975, 0.1385], ["H", "2a", 0.1825, 0.0845, 0.9197], ["H", "2a", 0.1425, 0.8183, 0.6209], ["H", "2a", 0.3026, 0.518, 0.4264], ["H", "2a", 0.2611, 0.8545, 0.9817], ["H", "2a", 0.3114, 0.6625, 0.265], ["H", "2a", 0.3463, 0.2246, 0.4932], ["H", "2a", 0.3285, 0.9525, 0.3065], ["H", "2a", 0.3413, 0.3624, 0.6578], ["H", "2a", 0.2588, 0.0198, 0.7399], ["H", "2a", 0.3964, 0.4969, 0.1388], ["H", "2a", 0.4325, 0.7349, 0.0327], ["H", "2a", 0.3808, 0.5961, 0.6255], ["Cu", "2a", 0.0987, 0.6259, 0.8969], ["C", "2a", 0.0131, 0.353, 0.809], ["C", "2a", 0.0145, 0.2718, 0.7073], ["C", "2a", 0.0225, 0.1121, 0.5225], ["C", "2a", 0.1625, 0.5951, 0.4096], ["C", "2a", 0.1673, 0.6758, 0.3181], ["C", "2a", 0.2019, 0.2105, 0.546], ["C", "2a", 0.1978, 0.2892, 0.638], ["C", "2a", 0.2504, 0.0356, 0.2558], ["C", "2a", 0.2514, 0.3505, 0.8692], ["C", "2a", 0.2985, 0.287, 0.1901], ["C", "2a", 0.2971, 0.8092, 0.6727], ["C", "2a", 0.3671, 0.1712, 0.2576], ["C", "2a", 0.3632, 0.9222, 0.7399], ["C", "2a", 0.442, 0.4111, 0.1931], ["C", "2a", 0.4305, 0.6858, 0.6756], ["O", "2a", 0.1008, 0.0139, 0.9622], ["O", "2a", 0.1149, 0.2839, 0.1257], ["O", "2a", 0.2854, 0.7505, 0.9894], ["O", "2a", 0.3275, 0.4662, 0.9093], ["O", "2a", 0.3545, 0.2318, 0.8782]], "relaxed_in": "r²SCAN+rVV10", "starting_structure": "a measured one from the Crystallography Open Database"}, "values": {"electron_mass_mₑ": "over 50", "electron_masses_by_direction_mₑ": {"along b": "over 50", "at 25° from the normal to the bc plane": "over 50", "at 2° from [10−1]": "over 50"}, "electron_density_of_states_mass_mₑ": 12, "effective_density_of_conduction_states_at_300_K_per_cm3": 1.1e+21, "conduction_bottom_at": "zone-boundary point k = (0.5, 0, 0)", "distance_to_the_next_conduction_band_of_its_spin_eV": 0.0, "distance_to_the_conduction_bottom_of_the_other_spin_eV": 0.77, "hole_mass_mₑ": 21, "hole_masses_by_direction_mₑ": {"along a": 7.9, "along b": "over 50", "normal to the ab plane": "over 50"}, "hole_density_of_states_mass_mₑ": 10, "effective_density_of_valence_states_at_300_K_per_cm3": 8.1e+20, "valence_top_at": "Γ", "distance_to_the_next_valence_band_of_its_spin_eV": 0.0, "distance_to_the_valence_top_of_the_other_spin_eV": 0.08}, "ground_state": {"method": "r²SCAN+rVV10", "program": "dft", "energy_above_hull_meV_per_atom": 181, "magnetic_order": "ferromagnetic", "kind_of_order_is_decided_in_this_method": false}, "notes_on_the_results": {"notes": ["Electrons, whose edge lies at the zone-boundary point k = (0.5, 0, 0): 57 mₑ along b, 280 at 25° from the normal to the bc plane and 610 at 2° from [10−1], with a harmonic mean of 130. Their density-of-states mass, that of one band with both spins which would hold as many carriers as all their valleys do, is 12.5 mₑ. At the edge's own wavevector, the next band of its spin lies 0.05 eV higher. Among the states within 0.1 eV of the edge, that vertical distance falls to zero. The other spin's edge lies about 0.77 eV higher.", "Holes, whose edge lies at Γ: 7.87 mₑ along a, 80 along b and 750 normal to the ab plane, with a harmonic mean of 21.3. Their density-of-states mass, that of one band with both spins which would hold as many carriers as all their valleys do, is 10.1 mₑ. At the edge's own wavevector, the next band of its spin lies 0.01 eV lower. Among the states within 0.1 eV of the edge, that vertical distance falls to zero. The other spin's edge lies about 0.08 eV lower.", "HSE06 puts the conduction bottom at zone-boundary point k = (0.5, 0.5, 0), so the electrons' masses may differ from these.", "The gap of these bands, 1.83 eV, is well under HSE06's, 3.39, but HSE06 can overstate the gaps of such compounds, so either may be the nearer.", "The remaining notes are on the crystal's structure and ground state.", "Its volume ends 7% smaller than in the measured structure from which it began. The calculation leaves out thermal and zero-point expansion.", "The magnetic order is undecided, since the lowest states are too close to rank with confidence."], "on_the_method": {"known_error": "We have no test on magnets or on crystals of molecules or on bands as narrow as its electrons' and holes', whose masses depend strongly on the functional, and whose real carriers often hop as small polarons."}}, "run_times": {"this_property": ["r²SCAN+rVV10 single point with band energies, 5 runs (74 atoms, 60 k-points, spin-polarised): from 83 s (bands at 1 k-point) to 12 min (bands at 320 k-points) on 16 vCPUs (Intel Xeon), summing to 28 min.", "BoltzTraP2, band interpolation and Boltzmann transport (74 atoms, 8 bands, 66 irreducible k-points): 3 s on 4 vCPUs (AMD EPYC).", "Together these used 7.5 vCPU-hours."]}}